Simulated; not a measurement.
{"formula": "PdCrO2", "space_group": "R-3m", "property": "the elastic constants, and the bulk, shear and Young's moduli", "method": {"name": "small strains, starting from the crystal as relaxed in rev-vdW-DF2", "program": "VASP 6.6.1", "run_in": "rev-vdW-DF2", "as_run": ["VASP strained the relaxed crystal, in rev-vdW-DF2."], "by_quantity": ["bulk modulus: rev-vdW-DF2, Hill's mean"], "in_general": "The cell is strained slightly along each independent direction, its atoms are relaxed, and the elastic constants are read from the stresses, in the ground state's own method and magnetic order. The moduli are Hill's means for a dense polycrystal at 0 K. They say how a perfect crystal gives at first, and nothing of when it yields or breaks. Our DFT code, VASP or ABINIT gives the forces and stresses, and our own scripts fit the constants to them. Outside our DFT code they also relax the atoms, and they correct VASP's stress for its cutoff.", "caveats": ["The ground state's runs didn't search the filling of the open d or f shell, so a state of lower energy, perhaps with a gap, may have been missed."]}, "notes": ["VASP strained the relaxed crystal, in rev-vdW-DF2."], "structure": {"cell": {"a": 2.894, "c": 18.328}, "sites": [["Pd", "3a", 0, 0, 0], ["Cr", "3b", 0, 0, 0.5], ["O", "6c", 0, 0, 0.1101]], "relaxed_in": "rev-vdW-DF2", "starting_structure": "a calculated one from the Materials Project"}, "values": {"bulk_modulus_in_GPa": 175, "shear_modulus_in_GPa": 63, "Young's_modulus_in_GPa": 170}, "notes_on_the_results": {"notes": ["Elastic constants in GPa (atoms relaxed under strains of about 2%, x along a and y in the plane of a and b, averaged over magnetic domains): C₁₁ = 218, C₁₂ = 99.9, C₁₃ = 144, C₃₃ = 511, C₄₄ = 48.4, C₁₄ = −7.1.", "A polycrystal, by Hill's mean: bulk modulus 175 GPa, shear modulus 63.4 GPa, Young's modulus 170 GPa, Poisson's ratio 0.34."]}, "run_times": {"this_calculation": ["The learned potential PET-OMat, finite-difference Hessian to precondition DFT's relaxation, 9 runs (16 atoms): 14 to 17 s each on 4 vCPUs (AMD EPYC), summing to 2.4 min.", "VASP, rev-vdW-DF2 relaxation in a fixed cell for the elastic constants, 9 runs (16 atoms, 1,100 k-points, spin-polarised): from 50 min (3 steps) to 6.1 h (5 steps) on 32 vCPUs, summing to 26 h.", "Together these used 816 vCPU-hours."]}}